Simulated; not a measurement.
{"material": "amorphous SiO₂/largely crystalline HfO₂ with an oxide layer of 75% Mo and 25% P", "family": "dipole layers between amorphous silica and largely crystalline hafnia", "design": {"dopant": "Mo", "codopant": "P", "share": 25}, "added_cations_1e14_per_cm2": {"Mo": 5.44, "P": 1.81}, "method": "Learned potentials made this structure. NEP89 quenched the two films, and PET-MAD relaxed them, and then, with every mass set to 25 u, melted the middle of the stack at 5000 K, held it at 3200 K for 4.5 ps, cooled it to 1400 K in 9 ps and then to 100 K, and relaxed it. r²SCAN at 500 eV (PAW, Γ point, dipole correction) then relaxed it for up to 12 steps, towards 0.12 eV/Å. Atoms tagged 0 stayed where the potentials put them, and those tagged 2 moved as one body. The undoped stacks' and crystalline oxides' values were calculated beforehand in the DFT code, with the same PAW files. A threshold shift is the vacuum step of a blank, which is the same stack with a layer of HfO₂, less this stack's. In trials with P alone, no chain of bonds joined the silica to the hafnia in 3 of 16 cells. The shift of such a cell is that of two separate faces with the oxide between them, and not of a bonded gate stack.", "check_against_measurements": "This method missed its check: for six elements, differences between mean shifts were 0.32 V off, where 0.25 was allowed and predicting no change gives 0.44. That supports a large change's direction, and not its size. The other quantities are unchecked. No measured shift was compared for Mo. No measured shift was compared for P.", "limits": "There is no silicon channel, gate metal or fixed charge, and the layer was put at the interface by hand. The potentials have no explicit long-range electrostatics. PET-MAD's energies favour large dipoles more than r²SCAN's do, so it probably exaggerates differences between layers. The slab's free faces can set its gap. The melt's height is fixed by an assumed volume for each oxide, which the added thickness mostly repeats.", "note": "This is one small glass. Its step scatters from glass to glass by 0.6 to 1.2 V, depending on the layer, so only the mean of many is a prediction. A state's shares are as the DFT code divides it among the atoms, and another division would give other shares.", "zero_of_the_shifts": "The blank only adds HfO₂ to HfO₂, which should shift nothing, yet its vacuum step lies 0.26 ± 0.05 V from that of the stack with no layer, for an unknown cause. So the zero of these shifts is unsure by about that much, and those from the blank were mostly more negative than the measured ones. This layer's mean shift is negative from the blank and positive from the stack with no layer, so the calculation doesn't show which way it moves a threshold.", "r2SCAN": {"vacuum_step_hafnia_less_silica_eV": -1.113, "slab_gap_eV": 2.748, "highest_filled_state_shares": {"O": 0.95, "Si": 0.0, "Hf": 0.05, "Mo": 0.0, "P": 0.0}, "lowest_empty_state_shares": {"O": 0.39, "Si": 0.01, "Hf": 0.02, "Mo": 0.58, "P": 0.0}, "threshold_shift_V": -0.305, "largest_force_left_eV_per_angstrom": 1.72, "dopants": {"Mo": {"effective_coordination_number": 4.31, "oxygen_bond_angstrom": 1.805, "share_of_its_oxygens_on_Si": 0.08, "share_of_its_oxygens_on_Hf": 0.48}, "P": {"effective_coordination_number": 3.97, "oxygen_bond_angstrom": 1.537, "share_of_its_oxygens_on_Si": 0.25, "share_of_its_oxygens_on_Hf": 0.25}}, "Si_O_Si_bridges": 46, "oxygens_on_one_Si": 4, "O_O_bonds": 0}, "structure_from_the_learned_potentials": {"cell_angstrom": [10.5, 10.5, 31.0], "elements": "O O O O O O Si O O O O O Si Si O O Si O O Si O O Si Si O O O Si O Si Si O O O O O Si O O O Si O O Si Si Si O Si Si Si Si Si O O Si Si O O O O O Si O O Si O O O O O O O Hf O Hf Hf O Hf Hf Hf O Hf O O O O O O O Hf Hf O Hf Hf O O O O Hf O O O Hf O O O O Hf O O O O O Hf O O O Hf Hf Hf O Hf O O O Hf Hf O O O O O O O O O O Hf Hf O O O Hf O O O O Mo O Mo O P O P O Mo O O O O O O O O O O O Mo O O O Mo O Mo O", "tags": "1101110100001111010000111111010101100110101000101111100111111001100000012111212122221221212121112122112121121112211121111222212211221222212111221111111111111111111111111111111", "positions_angstrom": [[9.49, 2.861, 11.416], [0.883, 9.902, 12.603], [5.738, 10.232, 6.428], [4.31, 6.58, 13.202], [1.941, 9.597, 15.467], [4.315, 1.976, 10.765], [6.43, 6.566, 7.657], [10.492, 5.306, 10.912], [1.25, 0.537, 7.541], [0.655, 1.933, 5.421], [3.642, 8.702, 6.866], [6.142, 5.999, 9.178], [7.709, 4.924, 13.858], [5.043, 6.662, 10.128], [10.048, 1.302, 9.205], [6.365, 8.528, 13.635], [0.728, 7.141, 8.057], [2.202, 1.883, 9.574], [9.621, 7.134, 5.511], [8.644, 1.46, 8.396], [10.139, 5.967, 7.815], [3.02, 0.403, 5.748], [3.424, 5.61, 12.206], [7.406, 9.642, 14.231], [6.806, 6.0, 13.113], [4.928, 2.249, 13.293], [10.182, 7.734, 11.882], [9.38, 4.479, 11.68], [0.461, 9.756, 5.316], [5.788, 7.227, 12.851], [0.999, 1.764, 8.578], [4.278, 5.451, 10.845], [2.16, 6.698, 7.405], [0.988, 7.343, 9.64], [7.858, 4.52, 11.008], [4.944, 6.432, 6.942], [1.363, 0.512, 5.925], [7.726, 2.462, 9.263], [0.564, 7.852, 14.308], [7.773, 0.113, 8.169], [3.493, 0.914, 9.8], [8.379, 9.39, 5.999], [6.167, 4.566, 18.409], [7.14, 9.61, 7.056], [4.124, 10.233, 6.806], [3.674, 7.267, 7.577], [1.517, 2.087, 15.303], [10.28, 2.947, 6.406], [0.704, 6.746, 11.108], [10.367, 8.727, 13.165], [2.376, 10.455, 12.341], [7.941, 2.888, 10.788], [6.962, 2.021, 11.694], [0.056, 8.493, 7.462], [9.87, 8.713, 6.009], [3.727, 2.51, 12.242], [8.908, 9.316, 13.672], [2.06, 6.443, 11.941], [7.166, 3.407, 13.939], [9.217, 4.915, 13.238], [6.999, 0.662, 13.86], [9.252, 5.818, 6.459], [8.962, 2.128, 6.944], [5.703, 7.617, 11.265], [6.522, 2.069, 13.249], [9.746, 4.379, 5.815], [3.961, 7.389, 9.172], [6.796, 8.162, 7.72], [7.65, 5.815, 6.864], [4.055, 0.388, 8.299], [0.745, 3.134, 7.721], [2.996, 10.203, 10.821], [5.146, 6.615, 24.154], [8.683, 6.741, 22.026], [4.909, 10.452, 19.815], [8.478, 5.654, 20.371], [5.145, 2.731, 25.628], [6.861, 8.434, 21.589], [3.396, 4.027, 25.257], [1.687, 10.07, 19.429], [1.646, 2.731, 25.63], [6.897, 9.278, 25.255], [10.396, 0.248, 23.869], [6.896, 2.777, 23.673], [3.207, 1.077, 20.089], [5.148, 7.983, 25.625], [5.146, 10.423, 25.68], [4.994, 9.326, 21.61], [3.394, 2.776, 23.673], [9.869, 2.41, 18.434], [3.396, 9.277, 25.255], [10.372, 9.185, 19.689], [6.894, 4.027, 25.257], [10.497, 2.571, 21.551], [5.189, 1.638, 21.944], [1.565, 6.835, 22.082], [3.396, 0.249, 23.866], [1.621, 5.146, 18.69], [8.644, 6.613, 24.155], [10.399, 8.028, 23.669], [9.551, 0.678, 17.782], [8.683, 1.755, 22.047], [10.396, 9.275, 25.256], [1.654, 1.619, 22.141], [3.397, 5.5, 23.868], [9.789, 3.992, 20.211], [1.672, 4.0, 21.305], [1.645, 6.613, 24.153], [0.163, 6.192, 16.386], [1.33, 2.838, 17.841], [1.667, 9.32, 21.459], [8.646, 7.982, 25.626], [8.645, 10.424, 25.684], [6.966, 2.367, 21.164], [7.011, 4.362, 20.917], [0.27, 1.304, 19.991], [10.397, 2.775, 23.675], [8.73, 10.357, 19.486], [10.431, 8.211, 21.537], [3.392, 2.522, 21.489], [2.642, 6.844, 16.157], [5.147, 1.364, 24.155], [3.397, 8.026, 23.671], [1.646, 5.173, 25.68], [5.145, 5.173, 25.682], [5.187, 5.691, 20.095], [1.646, 1.363, 24.157], [8.647, 2.732, 25.63], [5.109, 6.779, 21.938], [8.175, 1.957, 19.538], [8.642, 5.173, 25.683], [6.894, 5.499, 23.868], [9.84, 8.704, 16.453], [6.899, 8.028, 23.67], [1.645, 7.981, 25.624], [6.898, 0.251, 23.867], [1.647, 10.422, 25.683], [3.334, 8.107, 21.553], [10.395, 4.027, 25.259], [5.63, 1.954, 19.315], [4.286, 4.008, 20.555], [4.007, 3.017, 17.016], [8.648, 1.364, 24.158], [10.394, 5.499, 23.869], [6.897, 7.009, 20.106], [3.158, 6.411, 20.337], [7.843, 9.071, 18.219], [2.418, 1.956, 16.715], [3.198, 4.033, 12.542], [1.527, 5.546, 20.313], [9.414, 3.734, 16.873], [3.41, 9.838, 15.043], [6.216, 7.72, 16.919], [6.69, 9.132, 17.22], [7.233, 9.712, 15.875], [9.134, 5.442, 16.716], [5.005, 5.567, 15.736], [2.455, 1.556, 12.566], [4.43, 6.431, 18.287], [8.714, 9.283, 21.548], [6.818, 2.426, 16.737], [2.231, 0.447, 17.652], [5.585, 10.0, 17.867], [3.404, 9.768, 13.459], [7.905, 5.56, 15.38], [4.315, 8.717, 15.54], [3.818, 0.705, 15.539], [4.368, 6.895, 16.556], [6.854, 10.309, 20.421], [10.461, 6.57, 20.186], [1.529, 8.537, 17.868], [0.91, 8.149, 16.241], [3.464, 9.025, 19.641], [5.659, 2.99, 17.817], [8.577, 5.991, 18.271]]}, "structure_after_r2SCAN": {"cell_angstrom": [10.5, 10.5, 31.0], "elements": "O O O O O O Si O O O O O Si Si O O Si O O Si O O Si Si O O O Si O Si Si O O O O O Si O O O Si O O Si Si Si O Si Si Si Si Si O O Si Si O O O O O Si O O Si O O O O O O O Hf O Hf Hf O Hf Hf Hf O Hf O O O O O O O Hf Hf O Hf Hf O O O O Hf O O O Hf O O O O Hf O O O O O Hf O O O Hf Hf Hf O Hf O O O Hf Hf O O O O O O O O O O Hf Hf O O O Hf O O O O Mo O Mo O P O P O Mo O O O O O O O O O O O Mo O O O Mo O Mo O", "tags": "1101110100001111010000111111010101100110101000101111100111111001100000012111212122221221212121112122112121121112211121111222212211221222212111221111111111111111111111111111111", "positions_angstrom": [[9.487, 2.803, 11.387], [0.914, 9.766, 12.688], [5.738, 10.232, 6.428], [4.334, 6.435, 13.194], [1.961, 9.077, 15.458], [4.318, 1.873, 10.796], [6.43, 6.566, 7.657], [10.487, 5.242, 10.852], [1.25, 0.537, 7.541], [0.655, 1.933, 5.421], [3.642, 8.702, 6.866], [6.142, 5.999, 9.178], [7.778, 4.837, 13.88], [5.017, 6.615, 10.121], [10.049, 1.3, 9.196], [6.379, 8.432, 13.6], [0.728, 7.141, 8.057], [2.196, 1.847, 9.59], [9.621, 7.134, 5.511], [8.644, 1.46, 8.396], [10.139, 5.967, 7.815], [3.02, 0.403, 5.748], [3.424, 5.497, 12.188], [7.417, 9.532, 14.206], [6.838, 5.903, 13.144], [4.966, 2.166, 13.333], [10.202, 7.65, 11.877], [9.381, 4.419, 11.641], [0.461, 9.756, 5.316], [5.807, 7.108, 12.852], [0.999, 1.764, 8.578], [4.24, 5.387, 10.798], [2.16, 6.698, 7.405], [0.999, 7.316, 9.642], [7.845, 4.46, 10.999], [4.944, 6.432, 6.942], [1.363, 0.512, 5.925], [7.706, 2.438, 9.261], [0.405, 7.6, 14.333], [7.773, 0.113, 8.169], [3.473, 0.855, 9.811], [8.379, 9.39, 5.999], [6.14, 4.232, 18.331], [7.14, 9.61, 7.056], [4.124, 10.233, 6.806], [3.674, 7.267, 7.577], [1.441, 1.77, 15.232], [10.28, 2.947, 6.406], [0.716, 6.667, 11.088], [10.359, 8.607, 13.185], [2.403, 10.313, 12.369], [7.932, 2.829, 10.793], [6.979, 1.937, 11.709], [0.056, 8.493, 7.462], [9.87, 8.713, 6.009], [3.758, 2.392, 12.281], [8.922, 9.234, 13.656], [2.055, 6.337, 11.949], [7.23, 3.315, 13.949], [9.257, 4.848, 13.194], [7.014, 0.561, 13.879], [9.252, 5.818, 6.459], [8.962, 2.128, 6.944], [5.691, 7.523, 11.28], [6.564, 1.984, 13.273], [9.746, 4.379, 5.815], [3.961, 7.389, 9.172], [6.796, 8.162, 7.72], [7.65, 5.815, 6.864], [4.055, 0.388, 8.299], [0.745, 3.134, 7.721], [2.963, 10.127, 10.813], [5.178, 6.255, 24.066], [8.716, 6.396, 21.939], [4.93, 10.126, 19.747], [8.516, 5.284, 20.28], [5.177, 2.371, 25.54], [6.904, 8.066, 21.506], [3.427, 3.667, 25.17], [1.681, 9.762, 19.345], [1.678, 2.372, 25.542], [6.929, 8.918, 25.167], [10.428, -0.112, 23.781], [6.928, 2.417, 23.585], [3.209, 0.747, 19.984], [5.18, 7.623, 25.537], [5.177, 10.063, 25.592], [5.029, 8.966, 21.495], [3.426, 2.416, 23.585], [9.777, 2.166, 18.287], [3.428, 8.918, 25.167], [10.392, 8.848, 19.618], [6.925, 3.667, 25.17], [10.512, 2.204, 21.442], [5.191, 1.274, 21.847], [1.629, 6.486, 22.003], [3.428, -0.111, 23.778], [1.765, 4.778, 18.665], [8.676, 6.253, 24.068], [10.431, 7.668, 23.581], [9.483, 0.408, 17.676], [8.704, 1.392, 21.959], [10.428, 8.915, 25.168], [1.669, 1.249, 22.04], [3.429, 5.14, 23.78], [9.806, 3.632, 20.126], [1.683, 3.648, 21.275], [1.677, 6.253, 24.065], [0.603, 5.428, 16.276], [1.248, 2.554, 17.769], [1.692, 8.969, 21.384], [8.678, 7.622, 25.538], [8.677, 10.064, 25.596], [6.981, 2.011, 21.092], [7.004, 4.021, 20.823], [0.204, 0.945, 19.877], [10.429, 2.415, 23.588], [8.777, 10.087, 19.435], [10.453, 7.862, 21.45], [3.4, 2.172, 21.409], [2.718, 6.546, 16.031], [5.179, 1.004, 24.067], [3.429, 7.666, 23.583], [1.677, 4.813, 25.593], [5.177, 4.813, 25.594], [5.242, 5.326, 20.047], [1.678, 1.003, 24.069], [8.679, 2.373, 25.542], [5.166, 6.427, 21.876], [8.151, 1.663, 19.464], [8.674, 4.813, 25.596], [6.926, 5.139, 23.78], [9.753, 7.274, 16.521], [6.931, 7.668, 23.582], [1.677, 7.622, 25.536], [6.93, -0.109, 23.779], [1.679, 10.063, 25.595], [3.36, 7.78, 21.462], [10.427, 3.667, 25.171], [5.613, 1.621, 19.219], [4.272, 3.674, 20.479], [3.93, 2.695, 16.974], [8.68, 1.005, 24.07], [10.425, 5.14, 23.782], [6.924, 6.661, 20.026], [3.234, 6.094, 20.268], [7.922, 8.754, 18.148], [2.326, 1.653, 16.651], [3.217, 3.919, 12.524], [1.607, 5.195, 20.278], [9.303, 3.606, 16.873], [3.375, 9.494, 15.035], [6.316, 7.438, 16.782], [6.775, 8.846, 17.16], [7.31, 9.5, 15.85], [9.345, 5.364, 16.675], [5.103, 5.293, 15.673], [2.522, 1.402, 12.645], [4.512, 6.197, 18.199], [8.738, 8.934, 21.473], [6.741, 2.112, 16.622], [2.054, 0.13, 17.559], [5.638, 9.655, 17.815], [3.407, 9.531, 13.442], [8.039, 5.432, 15.38], [4.386, 8.428, 15.47], [3.716, 0.368, 15.568], [4.498, 6.633, 16.484], [6.889, 10.021, 20.354], [10.548, 6.195, 20.148], [1.404, 8.124, 17.742], [1.012, 7.453, 16.168], [3.455, 8.712, 19.523], [5.606, 2.667, 17.732], [8.732, 5.696, 18.306]]}, "run_times": ["melt and quench of 2 cells with the learned potential PET-MAD, 64 runs (175 atoms): 2,249 to 5,786 s each on 4 vCPUs (AMD EPYC, Intel Xeon).", "r²SCAN relaxation, 127 runs (175 atoms): 171 to 1,363 s each on 16 vCPUs (AMD EPYC, Intel Xeon).", "HSE06 single point, 3 runs (175 atoms): 626 to 751 s each on 16 vCPUs (AMD EPYC).", "r²SCAN relaxation (175 atoms): 1,046 s on 16 vCPUs (Intel Xeon)."]}